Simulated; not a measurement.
{"formula": "MgZnO2", "space_group": "R-3m", "property": "shifts of the vibrations at Γ with pressure", "method": {"name": "harmonic modes at Γ, from force constants by perturbation theory in r²SCAN, in cells with 2% less and more volume, with the shape and atoms relaxed", "program": "The DFT code, with our own scripts for the modes and their slopes", "known_error": "In our tests on 14 insulators without moments, half of 62 measured slopes, all under 10 cm⁻¹ per GPa, were met within 0.4, and nine in ten within 1.1."}, "notes": ["A Grüneisen parameter is −d ln ν/d ln V, and a slope is that times the frequency over the bulk modulus, both at zero pressure and 0 K.", "In our tests, two codes' Grüneisen parameters differed by up to 0.15 for lines above 170 cm⁻¹, and mostly by up to 0.4 for those from 90 to 150, and none under 90 was compared. For a line near 90 cm⁻¹ that pressure softens fast, they were −5.9 and −4.4.", "Polar modes are taken at their transverse frequencies.", "The remaining notes are on the crystal's structure and ground state.", "The gap in r²SCAN is typically 20 to 30% too narrow, by our tests."], "structure": {"cell": {"a": 3.001, "c": 14.626}, "sites": [["Mg", "3a", 0, 0, 0], ["Zn", "3b", 0, 0, 0.5], ["O", "6c", 0, 0, 0.2523]], "relaxed_in": "r²SCAN", "starting_structure": "a calculated one from the Alexandria database"}, "values": {"highest_mode_slope_cm-1_per_GPa": 3.8, "highest_mode_gruneisen_parameter": 1.21, "least_gruneisen_parameter_of_modes_from_50_cm-1": 1.21, "modes": [{"frequency_cm-1": 167, "symmetry": "Eu", "allowed_in": "infrared", "gruneisen_parameter": 3.0, "slope_cm-1_per_GPa": 2.8, "kinetic_energy_and_motion": "Zn 46%, Mg 31%, O 23%"}, {"frequency_cm-1": 302, "symmetry": "A2u", "allowed_in": "infrared", "gruneisen_parameter": 2.6, "slope_cm-1_per_GPa": 4.4, "kinetic_energy_and_motion": "O 69%, Zn 31%; stretches Zn–O"}, {"frequency_cm-1": 306, "symmetry": "Eg", "allowed_in": "Raman", "gruneisen_parameter": 2.55, "slope_cm-1_per_GPa": 4.3, "kinetic_energy_and_motion": "O 100%"}, {"frequency_cm-1": 356, "symmetry": "Eu", "allowed_in": "infrared", "gruneisen_parameter": 2.64, "slope_cm-1_per_GPa": 5.2, "kinetic_energy_and_motion": "O 51%, Mg 49%; stretches Mg–O"}, {"frequency_cm-1": 439, "symmetry": "A2u", "allowed_in": "infrared", "gruneisen_parameter": 1.28, "slope_cm-1_per_GPa": 3.1, "kinetic_energy_and_motion": "Mg 80%, Zn 15%; stretches Mg–O"}, {"frequency_cm-1": 557, "symmetry": "A1g", "allowed_in": "Raman", "gruneisen_parameter": 1.21, "slope_cm-1_per_GPa": 3.8, "kinetic_energy_and_motion": "O 100%; stretches Zn–O and Mg–O"}], "bulk_modulus_GPa": 179, "percent_change_of_axes_for_1_percent_of_volume": {"a": 0.34, "c": 0.33}}, "ground_state": {"method": "r²SCAN", "program": "dft", "energy_above_hull_meV_per_atom": 50, "magnetic_order": "none"}, "notes_on_the_results": {"notes": ["A separate calculation of its harmonic spectrum, by frozen waves, found no imaginary mode at its own wavevectors."]}, "run_times": {"this_property": ["r²SCAN relaxation in a fixed cell, 5 runs (4 atoms, 1,323 k-points): from 5 s to 8 s (both of those: 1 step) on 4 vCPUs (AMD EPYC), summing to 33 s.", "r²SCAN DFPT Γ-point phonons with their ground state, 3 runs (4 atoms, 256 k-points): 11 to 12 s each on 4 vCPUs (AMD EPYC), summing to 35 s.", "Together these used 4.5 vCPU-minutes."]}}